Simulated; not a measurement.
{"formula": "BiInO3", "space_group": "Pna2_1", "property": "point defect", "of": {"defect": "O vacancy", "site": ["O", "4a", 0.1671, 0.163, 0.2254]}, "method": {"name": "HSE06 supercell at one k-point, with the atoms held where r²SCAN left them after a search in PBEsol, and corrected for its size", "program": "VASP 6.6.1, with our DFT code for the band gap and the permittivities, and pydefect 0.10.1 for the correction", "known_error": "Seven anion vacancies' levels were 0.5 eV from measured ones on average."}, "notes": ["Only the nearest neighbours are listed, so longer bonds may be left out.", "In such a compound of Bi, HSE06's gap may be too wide as well as too narrow, and the levels' depths err with it.", "The remaining notes are on the crystal's structure and ground state.", "With spin–orbit coupling a gap in r²SCAN is usually too narrow, so it needn't be nearer the real one than the gap without."], "caution": "Some of these results are doubtful; see the notes after them.", "values": {"host_band_gap_eV": 4.18, "stable_charges": [2, 0], "further_charges_may_be_stable": true, "transition_levels": [{"charges": "+2/0", "above_valence_band_eV": 2.36, "below_conduction_band_eV": 1.82}]}, "structure": {"cell": {"a": 5.965, "b": 5.624, "c": 8.436}, "sites": [["Bi", "4a", 0.062, 0.0049, 0], ["In", "4a", 0.0023, 0.5023, 0.2208], ["O", "4a", 0.0457, 0.611, 0.4619], ["O", "4a", 0.1671, 0.163, 0.2254], ["O", "4a", 0.2045, 0.197, 0.6427]], "relaxed_in": "r²SCAN", "starting_structure": "a calculated one from the Materials Project"}, "ground_state": {"method": "r²SCAN", "program": "our DFT code", "energy_above_hull_meV_per_atom": 29, "magnetic_order": "none"}, "notes_on_the_results": {"notes": ["Charges from +2 to −4 were calculated, in a supercell of 80 atoms whose images lie 11.2 Å apart. There, at one mean-value k-point, away from Γ, VASP relaxed 20 defect structures with PBEsol, and then, with r²SCAN, the best at each charge that the defect held. A relaxation stops, often at its first step in the second functional, once it is predicted to gain under 4 meV more in the first or 8 meV in the second, and that gain is counted. One that runs out of steps may have up to 50 meV left. The size correction (after Kumagai and Oba) uses a static permittivity of 18 to 79 by axis. Of three sites it is on the one that is lowest at a charge of +2, by 0.04 and 0.06 eV in PBEsol. Its other charges were started only there, and on another site its levels may differ.", "VASP then ran HSE06 on seven of the defect's structures and on the perfect cell, with the atoms held. Those are the states that were stable in r²SCAN or might become so, and the hybrid hasn't tested any other charge. The valence-band top is the perfect cell's highest level, moved by r²SCAN's step from its k-point to the true top, and the gap of 4.2 eV is HSE06's by our DFT code. These values leave out spin–orbit coupling, which narrows the ground state's gap by 0.41 eV.", "The study in r²SCAN has these doubts. A charge more negative than −2 would be unusual for this defect, and isn't counted. Whether a charge more negative than 0 is stable isn't known, since that turns on an energy that this method can't give. The hybrid ran only on its structures, so a level beside a charge of −4 isn't settled here either.", "As the Fermi level rises through the gap, the defect's charge seems to go from +2 to 0, then −4. (+2/0) lies 2.36 eV above the valence-band top and 1.82 eV below the conduction-band bottom. It takes more than one electron at once (negative U), and there the charge +1 lies 0.16 eV higher. (0/−4) isn't settled, and came out 2.82 eV above the valence-band top and 1.35 eV below the conduction-band bottom. It takes more than one electron at once (negative U), and there the charge −1 lies 0.44 eV higher, −2 lies 0.26 eV higher and −3 lies 0.33 eV higher.", "Counting from the valence-band top, the study from r²SCAN's energies, in the same gap, has (+2/0) at 2.34 eV; (0/−4) at 2.90 eV. Not all of that study's levels are settled.", "At a charge of +2, its 2 nearest In (at first 2.15 to 2.21 Å away) move about 0.2 Å outwards, and its nearest Bi (at first 2.19 Å away) moves about 0.4 Å outwards. At a charge of 0, its 2 nearest In (at first 2.15 to 2.21 Å away) move by up to 0.4 Å inwards, and its nearest Bi (at first 2.19 Å away) moves about 0.2 Å outwards. At a charge of −4, one Bi atom nearby moves 1.5 Å towards the site, and then has 2 In at 2.78 to 2.85 Å, 6 O at 2.78 to 3.35 Å and 2 Bi at 3.04 to 3.44 Å.", "At a charge of −4 the defect has more electrons than its kind usually holds. The extra electrons may be trapped on the host's atoms beside it, and no run shows whether they would be lower if trapped far away.", "The remaining notes are on the crystal's structure and ground state.", "Without spin–orbit coupling, a wide gap in r²SCAN of an oxide of Bi is typically within about 10% of the measured edge of absorption."]}, "run_times": {"this_property": ["Our DFT code, r²SCAN single point (20 atoms, 36 k-points): 16 s on 4 vCPUs (AMD EPYC).", "Our DFT code, HSE06 single point with band energies (20 atoms, 24 k-points, bands at 7 k-points): 2.0 min on 16 vCPUs (AMD EPYC).", "Our DFT code, r²SCAN single point with band energies (20 atoms, 64 k-points, bands at 4 k-points): 19 s on 4 vCPUs (AMD EPYC).", "Our DFT code, r²SCAN DFPT Γ-point phonons, permittivity and Born charges with their ground state (20 atoms, 36 k-points, further k-points of its own for the field's response): 62 s on 16 vCPUs (AMD EPYC).", "pydefect, finite-size charge corrections, 29 runs: 2 to 3 s each on 4 vCPUs (AMD EPYC), summing to 67 s.", "Its runs, timed or not, include those on the perfect crystal, and the semilocal search for the defect's structures."]}}